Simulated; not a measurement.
{"formula": "Cs2Bi2ZnSe5", "space_group": "Pnma", "property": "electric field gradients and quadrupole couplings", "method": {"name": "r²SCAN+rVV10", "program": "dft", "known_error": "In our tests on 74 crystals, 83 quadrupole couplings of various elements lay typically 10% from the measured ones, and within 25% four times in five, though small ones can be far off."}, "notes": ["The gradients are for atoms at rest. Vzz is the tensor's principal value of largest size. A coupling is the size of eQVzz/h, for the isotope's tabulated quadrupole moment Q (Stone, IAEA, INDC(NDS)-0833, 2021, and for Bi arXiv:2503.19488). A site's number counts its element's sites in the structure's order. The gradients are calculated with harder PAW data than usual, which can change the gradients at elements other than Bi by about a tenth.", "Spin–orbit coupling is left out, which can move the gradients at and beside Bi. In our tests it moved some heavy elements' by next to nothing, and Bi's in Bi₂Se₃ by over half.", "The remaining notes are on the crystal's structure and ground state.", "Without spin–orbit coupling, the gap in r²SCAN+rVV10 of a compound of Pb, Bi or Po can be far wider than the real one, as it is in PbTe and Bi₂Te₃.", "With spin–orbit coupling a gap in r²SCAN+rVV10 is usually too narrow, so it needn't be nearer the real one than the gap without."], "caution": "Some of these results are doubtful; see the notes after them.", "values": {"sites": {"Cs1": {"Vzz_1e21_V_per_m2": -5.79, "asymmetry": 0.56, "isotope": "133Cs", "quadrupole_coupling_size_MHz": 0.48, "highest_NQR_line_MHz": 0.1}, "Cs2": {"Vzz_1e21_V_per_m2": -9.0, "asymmetry": 0.75, "isotope": "133Cs", "quadrupole_coupling_size_MHz": 0.747, "highest_NQR_line_MHz": 0.15}, "Bi1": {"Vzz_1e21_V_per_m2": -10.8, "asymmetry": 0.27, "Vzz_axis": "towards a neighbouring Se", "isotope": "209Bi", "quadrupole_coupling_size_MHz": 110, "highest_NQR_line_MHz": 18.3}, "Bi2": {"Vzz_1e21_V_per_m2": 2.3, "asymmetry": 0.63, "Vzz_axis": "towards a neighbouring Se", "isotope": "209Bi", "quadrupole_coupling_size_MHz": 23.4, "highest_NQR_line_MHz": 3.78}, "Zn": {"Vzz_1e21_V_per_m2": -1.69, "asymmetry": 0.54, "isotope": "67Zn", "quadrupole_coupling_size_MHz": 5.0, "highest_NQR_line_MHz": 1.43}, "Se1": {"Vzz_1e21_V_per_m2": -2.67, "asymmetry": 0.93}, "Se2": {"Vzz_1e21_V_per_m2": -3.67, "asymmetry": 0.93}, "Se3": {"Vzz_1e21_V_per_m2": -10.7, "asymmetry": 0.28}, "Se4": {"Vzz_1e21_V_per_m2": 13.0, "asymmetry": 0.15}, "Se5": {"Vzz_1e21_V_per_m2": 6.65, "asymmetry": 0.12}}}, "structure": {"cell": {"a": 16.406, "b": 4.238, "c": 18.749}, "sites": [["Cs", "4c", 0.0049, 0.25, 0.1233], ["Cs", "4c", 0.46, 0.25, 0.8821], ["Bi", "4c", 0.253, 0.25, 0.5174], ["Bi", "4c", 0.2922, 0.25, 0.1985], ["Zn", "4c", 0.2034, 0.25, 0.8562], ["Se", "4c", 0.1041, 0.25, 0.7564], ["Se", "4c", 0.1362, 0.25, 0.9732], ["Se", "4c", 0.2134, 0.25, 0.3453], ["Se", "4c", 0.3214, 0.25, 0.6524], ["Se", "4c", 0.3674, 0.25, 0.0601]], "relaxed_in": "r²SCAN+rVV10", "starting_structure": "a measured one from the Crystallography Open Database"}, "ground_state": {"method": "r²SCAN+rVV10", "program": "dft", "energy_above_hull_meV_per_atom": 0, "magnetic_order": "none"}, "notes_on_the_results": {"notes": ["By Löwdin's projections, Bi1's p orbital along the axis of Vzz holds 0.77 electrons, and the two across it 0.76 each on average; Bi2's p orbital along the axis of Vzz holds 0.75 electrons, and the two across it 0.76 each on average. These counts move charge from anions to cations, so they compare only between sites with like neighbours, and to about 0.03 electron. In our tests an imbalance of under 0.2 electron followed the gradient poorly.", "Where the asymmetry is near 1, Vzz's sign and axis say little.", "The remaining notes are on the crystal's structure and ground state.", "The ground state's band edges weren't searched for again with spin–orbit coupling, so its gap with that may be too wide."]}, "run_times": {"this_property": ["r²SCAN+rVV10 single point with electric field gradients (40 atoms, 32 k-points, 800 eV cutoff): 3.4 min on 16 vCPUs (AMD EPYC).", "r²SCAN+rVV10 single point (40 atoms, 32 k-points): 1.9 min on 16 vCPUs (Intel Xeon).", "Together these used 84 vCPU-minutes."]}}